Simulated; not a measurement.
{"material": "amorphous Tb₀.₈Si₀.₂O₁.₆ on SiGe", "family": "amorphous insulators on silicon, germanium and other cubic channels", "design": {"channel": "SiGe", "host": "Tb", "guest": "Si", "share": 0.2, "nitrogen": 0}, "what": "one cell of amorphous Tb₀.₈Si₀.₂O₁.₆", "formula": "Tb32O64Si8", "method": "Quenched from the melt with the learned potential PET-MAD, which also gave the vibrations, and relaxed with its cell in r²SCAN (our DFT code). The gap with vibrations is from one snapshot, so its difference from the gap at rest is noisy. A gap is at Γ. It passes over one filled level for every 20 anions, and up to as many empty ones that are spread over fewer than ten atoms. The optical permittivity is from r²SCAN in VASP.", "check_against_measurements": {"summary": "This method failed its check, against internal photoemission from one group on 12 channels and photoemission from seven groups on silicon. Between channels, a change in the insulator's conduction edge over the channel's valence edge was 0.68 eV off (root mean square), where 0.5 was allowed and predicting no change gives 0.70. A change of insulator was 0.69 eV off for electrons, against 0.64, and 0.87 for holes, against 0.92. Without silica, both were about twice as far off as predicting no change. Against internal photoemission, the conduction edges of insulators other than silica lay 0.5 eV too low on silicon, on average, and 0.5 eV too high on germanium. Barriers for holes were 0.7 eV too high on average, and Al₂O₃'s and HfO₂'s on silicon 0.9 to 2.3 eV too high. Nine of the alloy channels weren't compared, SiGe among them. The channel's gap, which the barrier for electrons subtracts, is unchecked, as are the density, the permittivity and the bonds.", "properties": {}}, "known_limit": "Where our DFT code holds a lanthanide's 4f shell in the core, it uses pslibrary's PAW files with an added f projector. That projector was set by agreement with VASP, so a repeat in VASP isn't wholly independent.", "caveats": ["The learned potential treated Tb as Y. DFT has Tb with its 4f shell in the core, so the edges leave out any 4f levels.", "By our own rule, a cell is partly crystallised if its cations' strongest Bragg peak is over half a perfect crystal's. Glassy ones have 0.15 to 0.4 of it, and some lie between.", "The hybrid's gaps of these glasses can miss those of real films by about 2 eV either way. Silica's is 9.9 eV against a measured 8.9 (Afanas'ev and Stesmans, 2000)."], "quench_ps": 13.8, "partly_crystallised": false, "density_g_cm3": 6.904, "optical_permittivity_zz": 3.447, "gap_ev": {"r2scan": 4.136, "hse06": 5.143, "dielectric_dependent_pbe0": 6.241, "dielectric_dependent_pbe0_with_vibrations": 6.085}, "cations": {"Si": {"anions_around": 4.0, "median_bond_angstrom": 1.634}, "Tb": {"anions_around": 6.344, "median_bond_angstrom": 2.327}}, "largest_force_left_ev_angstrom": 0.02, "structure_from_learned_potential": {"lattice_angstrom": [[11.567, 0.0, 0.0], [0.0, 11.567, 0.0], [0.0, 0.0, 11.567]], "sites_fractional": [["O", 0.3171, 0.2216, 0.8604], ["Tb", 0.5317, 0.6851, 0.8062], ["Tb", 0.4858, 0.9497, 0.637], ["O", 0.2122, 0.4337, 0.9813], ["Si", 0.77, 0.9712, 0.1294], ["O", 0.5655, 0.0472, 0.2978], ["O", 0.8865, 0.7002, 0.7628], ["Si", 0.6484, 0.4012, 0.8245], ["O", 0.0135, 0.7744, 0.948], ["O", 0.1975, 0.7236, 0.4634], ["Tb", 0.1878, 0.3897, 0.1673], ["O", 0.0881, 0.4573, 0.4897], ["O", 0.257, 0.0641, 0.3317], ["O", 0.0515, 0.162, 0.8974], ["Tb", 0.9929, 0.5422, 0.6794], ["Tb", 0.1942, 0.6076, 0.9143], ["O", 0.4877, 0.6603, 0.4159], ["O", 0.2806, 0.8091, 0.2361], ["Tb", 0.1888, 0.3432, 0.8017], ["O", 0.2232, 0.7413, 0.0307], ["O", 0.8431, 0.037, 0.8116], ["Tb", 0.3871, 0.1124, 0.2049], ["O", 0.5733, 0.8052, 0.9576], ["Tb", 0.0957, 0.8037, 0.1511], ["O", 0.085, 0.9857, 0.0911], ["O", 0.6124, 0.0563, 0.5245], ["O", 0.359, 0.8276, 0.7325], ["O", 0.8112, 0.3088, 0.1464], ["O", 0.4056, 0.6156, 0.9325], ["O", 0.9184, 0.489, 0.1999], ["Tb", 0.3212, 0.6323, 0.3029], ["Tb", 0.471, 0.4649, 0.0372], ["Tb", 0.4793, 0.2126, 0.7669], ["O", 0.6455, 0.8388, 0.7144], ["O", 0.5342, 0.4434, 0.4787], ["O", 0.3707, 0.4743, 0.2021], ["O", 0.834, 0.2071, 0.6209], ["Tb", 0.7754, 0.7348, 0.6002], ["O", 0.0264, 0.2892, 0.2286], ["Tb", 0.2265, 0.1002, 0.9721], ["Tb", 0.8159, 0.4739, 0.0306], ["O", 0.2415, 0.3229, 0.5962], ["O", 0.6731, 0.5855, 0.5509], ["O", 0.8615, 0.3537, 0.377], ["O", 0.8318, 0.9143, 0.0181], ["Tb", 0.0487, 0.836, 0.5491], ["Si", 0.9038, 0.3552, 0.2434], ["O", 0.9448, 0.7386, 0.2554], ["Tb", 0.0829, 0.1031, 0.2674], ["Tb", 0.9774, 0.2953, 0.5292], ["Si", 0.2204, 0.4077, 0.4836], ["O", 0.1833, 0.9569, 0.837], ["Tb", 0.389, 0.8121, 0.0583], ["Tb", 0.6662, 0.7119, 0.0931], ["O", 0.1928, 0.5303, 0.7339], ["Tb", 0.6725, 0.1966, 0.1976], ["O", 0.7143, 0.8022, 0.4343], ["O", 0.2505, 0.3282, 0.3697], ["Tb", 0.261, 0.1481, 0.512], ["Tb", 0.863, 0.8785, 0.3477], ["O", 0.8643, 0.4505, 0.5959], ["O", 0.2069, 0.9515, 0.6001], ["O", 0.0587, 0.9184, 0.3633], ["O", 0.434, 0.1832, 0.4194], ["Tb", 0.9985, 0.5874, 0.353], ["Tb", 0.5606, 0.8329, 0.3437], ["O", 0.0755, 0.1585, 0.4554], ["O", 0.3882, 0.1056, 0.647], ["Si", 0.537, 0.5792, 0.519], ["O", 0.0227, 0.34, 0.7194], ["O", 0.991, 0.5529, 0.8932], ["Tb", 0.4439, 0.3614, 0.3403], ["Si", 0.2267, 0.8843, 0.7268], ["Tb", 0.2819, 0.6481, 0.614], ["Si", 0.563, 0.1269, 0.416], ["Tb", 0.2584, 0.8914, 0.3988], ["Tb", 0.6783, 0.9525, 0.8898], ["O", 0.7149, 0.8637, 0.2047], ["O", 0.6727, 0.0541, 0.0684], ["O", 0.9521, 0.6758, 0.526], ["O", 0.3731, 0.0011, 0.057], ["Tb", 0.9939, 0.968, 0.9205], ["O", 0.4669, 0.6128, 0.6383], ["O", 0.1509, 0.5683, 0.2476], ["Tb", 0.7659, 0.0383, 0.6353], ["O", 0.6226, 0.3399, 0.7], ["O", 0.5024, 0.2704, 0.1794], ["O", 0.8449, 0.0415, 0.2263], ["O", 0.4329, 0.8993, 0.4646], ["Si", 0.9243, 0.6796, 0.8972], ["O", 0.7739, 0.3575, 0.8799], ["O", 0.2332, 0.2013, 0.137], ["O", 0.5014, 0.7318, 0.1879], ["O", 0.6446, 0.5402, 0.8299], ["Tb", 0.8996, 0.2301, 0.8066], ["O", 0.146, 0.7674, 0.7085], ["O", 0.3098, 0.5143, 0.4717], ["Tb", 0.7116, 0.3802, 0.5315], ["O", 0.8773, 0.912, 0.5546], ["O", 0.644, 0.5223, 0.0897], ["O", 0.6446, 0.24, 0.3888], ["O", 0.8169, 0.6606, 0.986], ["O", 0.544, 0.3471, 0.9049], ["O", 0.5944, 0.0659, 0.7713]]}, "structure_after_r2scan": {"lattice_angstrom": [[11.665, 0.062, -0.016], [0.062, 11.774, 0.343], [-0.016, 0.343, 11.102]], "sites_fractional": [["O", 0.3301, 0.2287, 0.8769], ["Tb", 0.5322, 0.6704, 0.8085], ["Tb", 0.4988, 0.9479, 0.6365], ["O", 0.1774, 0.4358, 0.98], ["Si", 0.7796, 0.9824, 0.1191], ["O", 0.5644, 0.0727, 0.2739], ["O", 0.8798, 0.7953, 0.794], ["Si", 0.6551, 0.3784, 0.8351], ["O", 0.0286, 0.7516, 0.9713], ["O", 0.1963, 0.7254, 0.4764], ["Tb", 0.164, 0.3973, 0.1741], ["O", 0.0922, 0.4542, 0.4893], ["O", 0.2434, 0.0679, 0.3453], ["O", 0.0624, 0.1438, 0.881], ["Tb", 0.9996, 0.524, 0.6725], ["Tb", 0.1894, 0.615, 0.9165], ["O", 0.4721, 0.6887, 0.4394], ["O", 0.2833, 0.8252, 0.2385], ["Tb", 0.1918, 0.3402, 0.806], ["O", 0.2442, 0.7098, 0.0646], ["O", 0.8607, 0.0361, 0.7939], ["Tb", 0.3701, 0.1294, 0.2168], ["O", 0.5715, 0.7943, 0.9604], ["Tb", 0.0971, 0.7896, 0.1652], ["O", 0.0925, 0.9738, 0.0891], ["O", 0.6192, 0.0604, 0.5073], ["O", 0.3748, 0.8129, 0.7292], ["O", 0.8011, 0.3175, 0.1394], ["O", 0.3907, 0.594, 0.9114], ["O", 0.9485, 0.474, 0.1599], ["Tb", 0.3186, 0.6393, 0.29], ["Tb", 0.4716, 0.4566, 0.0362], ["Tb", 0.4916, 0.1896, 0.7884], ["O", 0.6396, 0.8189, 0.713], ["O", 0.5476, 0.4722, 0.449], ["O", 0.3572, 0.4821, 0.194], ["O", 0.8289, 0.2212, 0.6023], ["Tb", 0.7758, 0.7395, 0.6034], ["O", 0.0062, 0.2783, 0.2647], ["Tb", 0.2254, 0.0952, 0.9779], ["Tb", 0.8052, 0.4855, 0.0083], ["O", 0.2514, 0.3186, 0.6018], ["O", 0.671, 0.5935, 0.566], ["O", 0.852, 0.3994, 0.3615], ["O", 0.8512, 0.9166, 0.0191], ["Tb", 0.0498, 0.8313, 0.5611], ["Si", 0.8965, 0.3601, 0.2316], ["O", 0.9279, 0.7289, 0.2561], ["Tb", 0.0709, 0.093, 0.2677], ["Tb", 0.9782, 0.2955, 0.504], ["Si", 0.2238, 0.4058, 0.4848], ["O", 0.2184, 0.9314, 0.8625], ["Tb", 0.3854, 0.8281, 0.0547], ["Tb", 0.6607, 0.7094, 0.1153], ["O", 0.1895, 0.5211, 0.7328], ["Tb", 0.6453, 0.2154, 0.1416], ["O", 0.7049, 0.804, 0.4328], ["O", 0.2449, 0.3282, 0.3685], ["Tb", 0.2593, 0.1413, 0.5269], ["Tb", 0.8608, 0.8744, 0.3429], ["O", 0.8656, 0.4544, 0.5784], ["O", 0.2083, 0.944, 0.615], ["O", 0.0576, 0.9055, 0.3624], ["O", 0.4336, 0.1858, 0.4177], ["Tb", 0.9767, 0.5752, 0.3578], ["Tb", 0.5535, 0.8548, 0.338], ["O", 0.0711, 0.142, 0.4799], ["O", 0.3919, 0.0932, 0.6702], ["Si", 0.5384, 0.5889, 0.5215], ["O", 0.0271, 0.3323, 0.708], ["O", 0.9506, 0.5764, 0.8596], ["Tb", 0.44, 0.3704, 0.3418], ["Si", 0.2444, 0.8687, 0.7401], ["Tb", 0.2913, 0.6374, 0.6194], ["Si", 0.5662, 0.1411, 0.399], ["Tb", 0.2596, 0.8912, 0.4073], ["Tb", 0.7091, 0.9153, 0.8719], ["O", 0.7087, 0.8806, 0.1958], ["O", 0.6932, 0.0661, 0.04], ["O", 0.953, 0.6751, 0.5397], ["O", 0.3783, 0.0129, 0.0723], ["Tb", 0.0067, 0.9527, 0.9087], ["O", 0.4686, 0.5812, 0.6495], ["O", 0.1376, 0.583, 0.2594], ["Tb", 0.7774, 0.0487, 0.6164], ["O", 0.6142, 0.3307, 0.7081], ["O", 0.4744, 0.2888, 0.1663], ["O", 0.8598, 0.0385, 0.2202], ["O", 0.4328, 0.9304, 0.4567], ["Si", 0.9165, 0.7033, 0.9031], ["O", 0.7902, 0.3523, 0.8695], ["O", 0.205, 0.2021, 0.1388], ["O", 0.493, 0.7398, 0.1956], ["O", 0.639, 0.5129, 0.8553], ["Tb", 0.9062, 0.2201, 0.799], ["O", 0.1613, 0.7555, 0.7347], ["O", 0.3138, 0.5087, 0.466], ["Tb", 0.7109, 0.3859, 0.5246], ["O", 0.8757, 0.9085, 0.544], ["O", 0.6368, 0.5242, 0.1008], ["O", 0.6362, 0.259, 0.3688], ["O", 0.8057, 0.6771, 0.9891], ["O", 0.5794, 0.3094, 0.942], ["O", 0.6177, 0.0476, 0.7618]]}, "run_times": ["r²SCAN and HSE06 on the channel's crystal in our DFT code (8 atoms): 40 s on 16 vCPUs (AMD EPYC).", "melt, quench and vibrations of the glass with PET-MAD, 6 runs (104 atoms): 1,886 to 2,023 s each on 4 vCPUs (AMD EPYC).", "r²SCAN relaxation of the glass in our DFT code, 6 runs (104 atoms): 145 to 637 s each on 16 vCPUs (AMD EPYC, Intel Xeon).", "levels of the glass in our DFT code, once with HSE06 and twice with dielectric-dependent PBE0, 6 runs (104 atoms): 287 to 531 s each on 16 vCPUs (Intel Xeon).", "melt and quench of the insulator on the channel with PET-MAD, 10 runs (221 atoms): 1,000 to 1,328 s each on 16 vCPUs (AMD EPYC).", "r²SCAN relaxation of the stack in our DFT code, 10 runs (221 atoms): 140 to 437 s each on 16 vCPUs (AMD EPYC, Intel Xeon)."]}